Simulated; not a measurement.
{"material": "amorphous SiO₂/largely crystalline HfO₂ with an oxide layer of 75% Tm and 25% Po", "family": "dipole layers between amorphous silica and largely crystalline hafnia", "design": {"dopant": "Po", "codopant": "Tm", "share": 75}, "added_cations_1e14_per_cm2": {"Po": 1.81, "Tm": 5.44}, "method": "Learned potentials made this structure. NEP89 quenched the two films, and PET-MAD relaxed them, and then, with every mass set to 25 u, melted the middle of the stack at 5000 K, held it at 3200 K for 4.5 ps, cooled it to 1400 K in 9 ps and then to 100 K, and relaxed it. r²SCAN in our DFT code at 500 eV (PAW, Γ point, dipole correction) then relaxed it for up to 12 steps, towards 0.12 eV/Å. Atoms tagged 0 stayed where the potentials put them, and those tagged 2 moved as one body. The undoped stacks' and crystalline oxides' values were calculated beforehand in our DFT code, with the same PAW files. A threshold shift is the vacuum step of a blank, which is the same stack with a layer of HfO₂, less this stack's. The learned potential is poor for open 4f shells, so it melted Lu in place of Tm, and only the DFT relaxation tells the two apart. There Tm is trivalent, with its 4f electrons held in the core, so their levels are left out of the gap.", "check_against_measurements": "This method missed its check: for six elements, differences between mean shifts were 0.32 V off, where 0.25 was allowed and predicting no change gives 0.44. That supports a large change's direction, and not its size. The other quantities are unchecked. No measured shift was compared for Po. No measured shift was compared for Tm.", "limits": "There is no silicon channel, gate metal or fixed charge, and the layer was put at the interface by hand. The potentials have no explicit long-range electrostatics. PET-MAD's energies favour large dipoles more than r²SCAN's do, so it probably exaggerates differences between layers. The slab's free faces can set its gap. The melt's height is fixed by an assumed volume for each oxide, which the added thickness mostly repeats.", "note": "This is one small glass. Its step scatters from glass to glass by 0.6 to 1.2 V, depending on the layer, so only the mean of many is a prediction. A state's shares are as our DFT code divides it among the atoms, and another division would give other shares.", "caution": "Some of these results are doubtful; see the notes after them.", "zero_of_the_shifts": "The blank only adds HfO₂ to HfO₂, which should shift nothing, yet its vacuum step lies 0.26 ± 0.05 V from that of the stack with no layer, for an unknown cause. So the zero of these shifts is unsure by about that much, and those from the blank were mostly more negative than the measured ones.", "threshold_shift_of_all_cells_V": {"mean": -0.529, "standard_error": 0.073, "cells": 125, "mean_from_the_stack_with_no_layer": -0.262}, "r2SCAN": {"vacuum_step_hafnia_less_silica_eV": -0.643, "slab_gap_eV": 3.419, "highest_filled_state_shares": {"O": 0.94, "Si": 0.0, "Hf": 0.05, "Tm": 0.01, "Po": 0.0}, "lowest_empty_state_shares": {"O": 0.47, "Si": 0.0, "Hf": 0.13, "Tm": 0.0, "Po": 0.4}, "threshold_shift_V": -0.587, "largest_force_left_eV_per_angstrom": 0.431, "dopants": {"Po": {"effective_coordination_number": 3.5, "oxygen_bond_angstrom": 2.09, "share_of_its_oxygens_on_Si": 0.25, "share_of_its_oxygens_on_Hf": 0.62}, "Tm": {"effective_coordination_number": 5.08, "oxygen_bond_angstrom": 2.209, "share_of_its_oxygens_on_Si": 0.31, "share_of_its_oxygens_on_Hf": 0.75}}, "Si_O_Si_bridges": 43, "oxygens_on_one_Si": 10, "O_O_bonds": 0}, "structure_from_the_learned_potentials": {"cell_angstrom": [10.5, 10.5, 29.0], "elements": "O Si O O Si Si O O O O O Si O Si O Si O O Si O O O O Si Si O Si O Si O Si O O O Si Si O O Si O O O Si O Si O Si Si Si O O O Si Si O O O Si O O O O O O O Si O O O O O O O O O Hf Hf O O O O O O O O Hf O O O O O O O Hf O O O O O O Hf Hf O O O O Hf O Hf Hf O O O Hf Hf O O O O Hf O O O Hf O Hf O O O Hf Hf Hf O Hf O Hf O Hf Hf Hf Hf O O Hf O Tm O Tm Tm O O O O Tm Po O O O O O O Tm Tm O Po", "tags": "100000110010011000101101101111001010101110010001001100001110001000001010212211122222122112221212211112211111122111121221112122222222221111221111111111111111111111111", "positions_angstrom": [[8.325, 9.487, 9.513], [5.124, 1.172, 6.122], [5.323, 3.706, 8.46], [8.865, 1.651, 5.825], [7.66, 2.62, 6.344], [10.136, 1.412, 6.795], [2.278, 7.29, 14.803], [4.04, 0.471, 10.163], [8.237, 4.099, 6.092], [4.528, 6.225, 8.466], [10.11, 9.413, 11.507], [8.641, 9.618, 7.952], [7.549, 8.554, 5.101], [1.154, 2.311, 12.948], [2.285, 2.803, 11.914], [0.167, 6.698, 8.486], [8.772, 8.165, 7.25], [3.753, 8.69, 8.927], [3.059, 10.083, 9.291], [9.89, 0.076, 7.674], [8.927, 3.189, 10.416], [4.864, 1.048, 12.567], [0.75, 8.021, 7.69], [9.708, 7.802, 11.347], [0.663, 0.054, 10.974], [2.434, 0.303, 7.986], [7.169, 8.796, 10.433], [8.066, 7.876, 11.445], [2.187, 4.197, 10.983], [3.335, 4.303, 9.853], [5.025, 7.752, 8.511], [9.002, 6.321, 5.282], [6.15, 1.821, 10.198], [10.246, 2.674, 7.824], [1.368, 6.643, 15.936], [6.013, 2.256, 8.657], [1.982, 5.095, 16.019], [3.163, 4.462, 7.063], [10.259, 2.778, 9.533], [2.276, 5.351, 12.083], [6.279, 9.868, 11.192], [3.552, 1.296, 5.742], [1.809, 5.321, 6.761], [0.911, 0.701, 12.493], [9.44, 5.14, 6.31], [1.423, 5.681, 8.314], [2.34, 0.419, 6.376], [8.645, 2.948, 12.038], [8.935, 7.883, 5.642], [7.305, 10.165, 7.228], [1.824, 9.727, 10.29], [7.72, 4.042, 12.819], [4.047, 4.688, 8.455], [1.264, 8.144, 6.141], [5.156, 1.198, 7.76], [0.493, 4.634, 6.04], [6.227, 7.832, 9.572], [5.344, 0.718, 11.114], [0.142, 1.259, 10.06], [9.471, 5.82, 7.788], [0.996, 1.225, 5.97], [10.416, 8.448, 5.237], [10.164, 7.014, 12.669], [2.024, 6.709, 5.894], [6.22, 2.295, 5.632], [6.49, 9.203, 6.179], [7.465, 2.416, 7.948], [5.609, 8.139, 7.035], [10.265, 7.156, 9.982], [2.268, 9.375, 5.854], [0.845, 3.84, 10.081], [5.518, 10.246, 5.445], [4.391, 5.018, 23.849], [0.552, 4.93, 20.23], [6.876, 10.266, 22.082], [8.351, 3.267, 23.469], [6.512, 10.288, 19.436], [0.138, 8.357, 20.182], [4.218, 0.742, 16.0], [1.626, 3.264, 22.083], [4.394, 8.516, 23.846], [6.873, 3.268, 22.086], [9.598, 3.275, 21.881], [4.394, 1.517, 23.846], [1.501, 7.417, 17.364], [5.761, 5.018, 22.376], [4.351, 10.269, 21.889], [7.411, 8.137, 15.966], [4.455, 10.496, 18.656], [1.626, 6.764, 22.085], [1.951, 1.512, 23.896], [9.646, 1.519, 23.835], [10.232, 6.433, 15.621], [0.512, 5.014, 22.368], [8.646, 1.427, 19.699], [7.205, 8.518, 23.897], [1.95, 5.011, 23.898], [2.001, 2.275, 17.845], [2.817, 7.852, 19.708], [9.902, 3.505, 17.766], [5.5, 1.908, 16.885], [0.516, 8.513, 22.366], [4.347, 6.769, 21.891], [4.316, 3.612, 16.101], [6.802, 0.398, 17.518], [1.801, 10.25, 18.865], [4.472, 6.879, 19.559], [6.891, 3.401, 17.742], [6.336, 4.184, 14.304], [0.516, 1.513, 22.365], [7.206, 1.516, 23.896], [9.508, 1.059, 15.313], [9.663, 6.388, 18.461], [10.076, 10.346, 19.617], [0.75, 1.246, 16.368], [1.951, 8.515, 23.897], [0.628, 1.569, 20.264], [6.875, 6.766, 22.087], [1.628, 10.264, 22.08], [8.467, 4.892, 17.621], [4.468, 2.845, 18.585], [4.617, 7.612, 17.568], [9.644, 5.019, 23.842], [9.824, 3.127, 19.735], [9.646, 8.515, 23.837], [8.352, 6.765, 23.47], [4.346, 3.272, 21.891], [9.599, 6.768, 21.881], [7.204, 5.016, 23.899], [3.096, 3.263, 23.475], [8.352, 10.265, 23.467], [5.763, 1.516, 22.375], [9.602, 10.267, 21.881], [3.098, 10.263, 23.472], [8.277, 9.237, 19.157], [6.112, 6.812, 16.485], [10.079, 0.163, 17.654], [6.342, 3.432, 19.642], [3.098, 6.763, 23.475], [5.764, 8.517, 22.374], [2.992, 4.007, 17.471], [5.518, 5.126, 20.266], [8.188, 4.398, 19.723], [1.154, 6.705, 19.315], [10.174, 2.955, 12.802], [9.4, 0.3, 13.391], [5.896, 8.415, 20.178], [3.256, 5.526, 13.994], [2.994, 9.218, 17.323], [4.601, 3.897, 13.426], [1.689, 10.207, 15.959], [7.552, 5.255, 15.79], [5.968, 1.527, 20.294], [8.452, 10.005, 16.521], [8.819, 7.071, 14.318], [5.283, 6.046, 14.776], [6.967, 6.318, 18.257], [9.215, 9.031, 14.484], [1.729, 2.253, 14.458], [3.022, 5.466, 18.821], [8.133, 1.448, 12.292], [8.317, 7.177, 19.875], [4.059, 1.944, 14.207], [6.274, 2.352, 15.054], [3.018, 1.215, 19.569]]}, "structure_after_r2SCAN": {"cell_angstrom": [10.5, 10.5, 29.0], "elements": "O Si O O Si Si O O O O O Si O Si O Si O O Si O O O O Si Si O Si O Si O Si O O O Si Si O O Si O O O Si O Si O Si Si Si O O O Si Si O O O Si O O O O O O O Si O O O O O O O O O Hf Hf O O O O O O O O Hf O O O O O O O Hf O O O O O O Hf Hf O O O O Hf O Hf Hf O O O Hf Hf O O O O Hf O O O Hf O Hf O O O Hf Hf Hf O Hf O Hf O Hf Hf Hf Hf O O Hf O Tm O Tm Tm O O O O Tm Po O O O O O O Tm Tm O Po", "tags": "100000110010011000101101101111001010101110010001001100001110001000001010212211122222122112221212211112211111122111121221112122222222221111221111111111111111111111111", "positions_angstrom": [[8.341, 9.473, 9.507], [5.124, 1.172, 6.122], [5.323, 3.706, 8.46], [8.865, 1.651, 5.825], [7.66, 2.62, 6.344], [10.136, 1.412, 6.795], [2.07, 7.233, 14.693], [4.117, 0.439, 10.121], [8.237, 4.099, 6.092], [4.528, 6.225, 8.466], [10.096, 9.379, 11.445], [8.641, 9.618, 7.952], [7.549, 8.554, 5.101], [1.0, 2.369, 12.89], [2.279, 2.73, 11.93], [0.167, 6.698, 8.486], [8.772, 8.165, 7.25], [3.753, 8.69, 8.927], [3.069, 10.089, 9.292], [9.89, 0.076, 7.674], [8.929, 3.32, 10.272], [4.917, 0.963, 12.529], [0.75, 8.021, 7.69], [9.727, 7.761, 11.342], [0.603, 0.074, 10.95], [2.434, 0.303, 7.986], [7.198, 8.766, 10.416], [8.074, 7.836, 11.423], [2.199, 4.14, 10.969], [3.363, 4.292, 9.862], [5.025, 7.752, 8.511], [9.002, 6.321, 5.282], [6.187, 1.812, 10.184], [10.246, 2.674, 7.824], [1.111, 6.503, 15.73], [6.013, 2.256, 8.657], [1.728, 4.977, 15.801], [3.163, 4.462, 7.063], [10.252, 2.773, 9.493], [2.148, 5.305, 12.042], [6.39, 9.874, 11.213], [3.552, 1.296, 5.742], [1.809, 5.321, 6.761], [0.679, 0.778, 12.451], [9.44, 5.14, 6.31], [1.423, 5.681, 8.314], [2.34, 0.419, 6.376], [8.651, 3.168, 11.899], [8.935, 7.883, 5.642], [7.305, 10.165, 7.228], [1.847, 9.82, 10.331], [7.737, 4.334, 12.563], [4.047, 4.688, 8.455], [1.264, 8.144, 6.141], [5.156, 1.198, 7.76], [0.493, 4.634, 6.04], [6.222, 7.836, 9.572], [5.407, 0.686, 11.077], [0.025, 1.231, 10.013], [9.471, 5.82, 7.788], [0.996, 1.225, 5.97], [10.416, 8.448, 5.237], [10.127, 6.958, 12.649], [2.024, 6.709, 5.894], [6.22, 2.295, 5.632], [6.49, 9.203, 6.179], [7.465, 2.416, 7.948], [5.609, 8.139, 7.035], [10.271, 7.136, 9.971], [2.268, 9.375, 5.854], [0.921, 3.732, 10.022], [5.518, 10.246, 5.445], [4.195, 4.906, 23.538], [0.391, 4.789, 19.943], [6.68, 10.155, 21.77], [8.155, 3.156, 23.157], [6.246, 10.196, 19.063], [-0.082, 8.274, 19.898], [3.928, 1.271, 15.733], [1.43, 3.152, 21.771], [4.198, 8.404, 23.534], [6.677, 3.156, 21.775], [9.402, 3.164, 21.57], [4.198, 1.405, 23.535], [1.228, 7.241, 17.178], [5.565, 4.906, 22.065], [4.155, 10.157, 21.578], [7.201, 8.084, 15.783], [4.219, 10.293, 18.377], [1.43, 6.652, 21.774], [1.755, 1.4, 23.585], [9.45, 1.407, 23.523], [9.979, 6.337, 15.443], [0.316, 4.903, 22.056], [8.457, 1.362, 19.406], [7.009, 8.406, 23.586], [1.754, 4.9, 23.586], [1.888, 2.182, 17.586], [2.644, 7.734, 19.363], [9.765, 3.474, 17.482], [5.528, 2.031, 16.488], [0.32, 8.401, 22.054], [4.151, 6.658, 21.579], [4.333, 4.144, 15.769], [6.576, 0.383, 17.151], [1.592, 10.122, 18.73], [4.306, 6.724, 19.292], [6.833, 3.386, 17.447], [6.244, 4.343, 13.941], [0.32, 1.402, 22.054], [7.01, 1.404, 23.585], [9.442, 0.953, 15.056], [9.477, 6.329, 18.268], [9.899, 10.268, 19.338], [0.719, 1.125, 16.098], [1.755, 8.403, 23.585], [0.463, 1.492, 19.963], [6.679, 6.655, 21.775], [1.432, 10.153, 21.768], [8.352, 4.86, 17.341], [4.424, 2.817, 18.18], [4.42, 7.439, 17.309], [9.448, 4.908, 23.531], [9.651, 3.038, 19.429], [9.45, 8.404, 23.526], [8.156, 6.654, 23.158], [4.15, 3.161, 21.58], [9.403, 6.656, 21.569], [7.008, 4.905, 23.588], [2.9, 3.151, 23.164], [8.156, 10.154, 23.155], [5.567, 1.405, 22.063], [9.406, 10.156, 21.569], [2.902, 10.151, 23.161], [8.073, 9.204, 18.728], [5.939, 6.718, 16.22], [9.979, 0.136, 17.403], [6.217, 3.322, 19.342], [2.902, 6.651, 23.164], [5.568, 8.406, 22.063], [2.922, 3.945, 17.159], [5.361, 5.002, 19.954], [8.04, 4.323, 19.442], [0.914, 6.58, 19.11], [10.168, 3.222, 12.627], [9.105, 0.223, 13.179], [5.745, 8.287, 19.857], [3.227, 5.578, 13.917], [2.702, 8.882, 17.293], [4.539, 4.03, 13.032], [1.662, 10.062, 15.828], [7.399, 5.243, 15.518], [5.747, 1.408, 19.956], [8.327, 9.903, 16.348], [8.612, 7.004, 14.122], [5.288, 6.244, 14.326], [6.815, 6.245, 17.991], [9.021, 8.957, 14.329], [1.565, 2.28, 14.387], [2.856, 5.322, 18.547], [8.089, 1.709, 12.207], [8.057, 7.141, 19.598], [3.908, 2.147, 13.831], [6.176, 2.512, 14.667], [2.836, 1.107, 19.219]]}, "notes_on_the_results": {"known_limit": "Where our DFT code holds a lanthanide's 4f shell in the core, it uses pslibrary's PAW files with an added f projector. That projector was set by agreement with VASP, so a repeat in VASP isn't wholly independent. "}, "run_times": ["melt and quench of 2 cells with the learned potential PET-MAD, 64 runs (165 atoms): 2,279 to 7,648 s each on 4 vCPUs (AMD EPYC, Intel Xeon).", "r²SCAN relaxation in our DFT code, 127 runs (165 atoms): 363 to 1,879 s each on 16 vCPUs (AMD EPYC, Intel Xeon).", "HSE06 single point in our DFT code, 4 runs (165 atoms): 775 to 1,304 s each on 16 vCPUs (AMD EPYC, Intel Xeon)."]}